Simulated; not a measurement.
{"formula": "AuSH", "space_group": "Aem2", "property": "Mössbauer parameters", "of": {"nucleus": "197Au"}, "method": {"name": "r²SCAN+rVV10", "program": "dft", "known_error": "Those of linear gold(I) were 11 to 38% too small, and those of square-planar gold(III) up to 1.9 mm/s off, most of all where the measured one is near zero."}, "notes": ["Spin–orbit coupling is left out, which can move the gradients at and beside Au. In our tests it moved some heavy elements' by next to nothing, and Bi's in Bi₂Se₃ by over half.", "The remaining notes are on the crystal's structure and ground state.", "The gap in r²SCAN+rVV10 is typically 20 to 30% too narrow, by our tests.", "With spin–orbit coupling a gap in r²SCAN+rVV10 is usually too narrow, so it needn't be nearer the real one than the gap without."], "values": {"sites": {"Au": {"isomer_shift_mm_per_s": null, "quadrupole_splitting_mm_per_s": -5.25, "Vzz_1e21_V_per_m2": -49.1, "asymmetry": 0.21, "Vzz_axis": "towards a neighbouring S"}}}, "structure": {"cell": {"a": 4.968, "b": 6.996, "c": 6.16}, "sites": [["Au", "4a", 0, 0, 0], ["H", "4c", 0.4011, 0.25, 0.1936], ["S", "4c", 0.3026, 0.25, 0.9875]], "relaxed_in": "r²SCAN+rVV10", "starting_structure": "a calculated one from the Open Quantum Materials Database"}, "ground_state": {"method": "r²SCAN+rVV10", "program": "dft", "energy_above_hull_meV_per_atom": 0, "magnetic_order": "none"}, "notes_on_the_results": {"notes": ["The parameters are for atoms at rest. Velocities are for the γ ray of 77.3 keV. The splitting has the sign of eQVzz, for the ground level's tabulated quadrupole moment Q of +547 mb (Stone, IAEA, INDC(NDS)-0833, 2021).", "At Au the isomer shift comes out as +2.13 mm/s.", "By Löwdin's projections in the DFT code, Au's d orbitals hold 9.69 electrons, and dxy + dx²−y² − (dxz + dyz)/2 − dz² is +0.24, with z along the axis of Vzz. These counts move charge from anions to cations, so they compare only between sites with like neighbours, and to about 0.03 electron. A positive imbalance makes Vzz more positive, but uneven p orbitals, which aren't counted, often outweigh it.", "The isomer shift is against a source in Pt, from the density at the nucleus by a straight line that is fitted to the measured shifts of 12 sites. It misses those by nearly a fifth of their range, so the shift isn't given as a value."]}, "run_times": {"this_property": ["r²SCAN+rVV10 single point with electric field gradients (6 atoms, 360 k-points): 11 s on 4 vCPUs (Intel Xeon).", "r²SCAN+rVV10 single point (6 atoms, 360 k-points): 14 s on 4 vCPUs (AMD EPYC).", "Together these used 1.7 vCPU-minutes."]}}